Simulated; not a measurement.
{"conductor": "Mo3Si (A15)", "space_group": "Pm-3n (223)", "shape": "a free-standing (100) film with both faces ending in Mo and Si", "atoms_in_the_bare_cut's_repeat": "Mo8Si3", "nominal_thickness_nm_at_r²SCAN's_lattice": 0.67, "series": ["The (100) films of Mo3Si (A15) with both faces ending in Mo and Si", "Conductors' bare films of about 0.7 nm in thickness"], "about": "The ballistic conductance counts the channels that are open along the current, with the atoms at rest. It's the most that this perfect periodic structure could pass, with ideal contacts, and isn't a resistivity: a real line conducts far less once it's longer than a mean free path, and roughness can scatter its surface's states most.", "method": "Plane-wave PAW DFT in VASP, in r²SCAN, PBEsol, RPBE and PBEsol+SOC, at 450 eV, with the datasets Si and Mo_pv, about 15 Å of vacuum and no dipole correction. The structure is r²SCAN's, and in PBEsol and RPBE it's scaled evenly to that method's own bulk volume, without being relaxed again. PBEsol+SOC adds spin–orbit coupling to PBEsol's converged potential, without further self-consistency. The self-consistent run, which gives the work function, has a Gaussian smearing of 0.06 eV, and k-points that span 60 Å or more. In its fixed potential we took the bands and their slopes at 868 k-points in r²SCAN, on a mesh that is 3 times as fine near the Fermi level. Our own script then continued each level linearly across its cell of that mesh, found the chemical potential at 300 K, and averaged the number of open channels over the electrons' energies. The bulk's values are calculated likewise, along the same direction. The nominal thickness is that of a layer that holds the conductor's atoms at the bulk's mean volume for an atom. The excess energy is at 0 K, over as much of the bulk crystal as its atoms make, with the rest as diamond Si. That is a lower bound, as the conductor may form a richer compound before it can stand beside that element. 1 fΩ m² is 10⁻¹⁵ Ω m², and one quantum is 77.5 µS.", "structure_found_by": "It's a flat cut through the crystal. It keeps r²SCAN's bulk lattice along its plane, in the shortest repeat. PBEsol relaxed all its atoms, both as cut and from a shaken start with no symmetry. The shaken one ended no lower, to within 5 meV, so r²SCAN then relaxed the other. Longer repeats and other packings weren't searched, so it needn't be the lowest form, and a real film might reconstruct or break up. r²SCAN's relaxation has 0.1 eV of smearing, and k-points that span 40 Å or more. With those it also tried a start with parallel moments and one with mixed signs. No moment of 0.1 μB stayed that lowers the cell by 3 meV, so the final runs start with no spin.", "tests": "Our sums gave free electrons' exact conductance within 1% in one, two and three dimensions, but they can miscount at a node or a small gap, usually upwards, unless the mesh there is very fine. Several metals' bulk conductances are within about 1% of those that a second code, our DFT code, gave by another method, and CoSi's and CuAl2's within 3%. A finer mesh moved most tested bulks' by at most about 1%. In seven films, of Cu, Ru, Mo, NiAl, MoP, CoSi and NbAs, a cutoff of 600 eV, 5 Å more vacuum, denser k-points or a finer mesh for the bands moved r²SCAN's conductance by at most 1.1%, its excess energy by 0.4% and its work function by 0.03 eV (0.7%). ", "lab_check": "The conductance hasn't been checked against measurements. The work functions missed our check, on 24 clean faces of ten elements, in films of 1.5 nm or more, against Derry, Kern and Worth's recommended values (as arXiv:1902.07811 quotes them). On average r²SCAN's were 0.28 eV (5.9%) off, PBEsol's 0.20 eV (4.2%) and RPBE's 0.41 eV (8.7%), mostly too low, where our mark was 5%. Their changes between faces were 38 to 43% off, against a mark of 35%, though about 89% had the right sign.", "results": {"r²SCAN": {"ballistic_conductance_along": {"[010]": {"in_quanta_of_2e2_over_h_per_nm_of_width": 7.85, "per_area_of_the_cross_section_per_fOhm_m2": 0.904, "the_bulk's_per_fOhm_m2": 0.826, "over_the_bulk's": 1.09, "quanta_with_the_chemical_potential_shifted_by_eV": {"-0.2": 7.83, "-0.1": 8.82, "+0.1": 7.52, "+0.2": 8.05}, "conductivity_over_the_bulk's_if_all_states_had_one_lifetime": 0.946}, "[001]": {"in_quanta_of_2e2_over_h_per_nm_of_width": 6.31, "per_area_of_the_cross_section_per_fOhm_m2": 0.728, "the_bulk's_per_fOhm_m2": 0.826, "over_the_bulk's": 0.881, "quanta_with_the_chemical_potential_shifted_by_eV": {"-0.2": 6.35, "-0.1": 6.68, "+0.1": 6.94, "+0.2": 7.7}, "conductivity_over_the_bulk's_if_all_states_had_one_lifetime": 0.698}}, "density_of_states_at_the_chemical_potential_per_eV_and_atom_of_the_conductor": 0.749, "the_bulk's_density_of_states": 0.44, "work_function_eV": 4.61, "excess_energy_eV_per_atom": 0.674, "excess_energy_per_nominal_surface_J_m2": 2.49}, "PBEsol": {"lengths_scaled_by": 0.9942, "ballistic_conductance_along": {"[010]": {"in_quanta_of_2e2_over_h_per_nm_of_width": 8.42, "per_area_of_the_cross_section_per_fOhm_m2": 0.976, "the_bulk's_per_fOhm_m2": 0.81, "over_the_bulk's": 1.2, "quanta_with_the_chemical_potential_shifted_by_eV": {"-0.2": 6.67, "-0.1": 9.41, "+0.1": 7.94, "+0.2": 8.14}, "conductivity_over_the_bulk's_if_all_states_had_one_lifetime": 0.967}, "[001]": {"in_quanta_of_2e2_over_h_per_nm_of_width": 6.48, "per_area_of_the_cross_section_per_fOhm_m2": 0.752, "the_bulk's_per_fOhm_m2": 0.81, "over_the_bulk's": 0.928, "quanta_with_the_chemical_potential_shifted_by_eV": {"-0.2": 6.41, "-0.1": 6.94, "+0.1": 7.15, "+0.2": 7.72}, "conductivity_over_the_bulk's_if_all_states_had_one_lifetime": 0.689}}, "density_of_states_at_the_chemical_potential_per_eV_and_atom_of_the_conductor": 0.909, "the_bulk's_density_of_states": 0.448, "work_function_eV": 4.69, "excess_energy_eV_per_atom": 0.701, "excess_energy_per_nominal_surface_J_m2": 2.62}, "RPBE": {"lengths_scaled_by": 1.0074, "ballistic_conductance_along": {"[010]": {"in_quanta_of_2e2_over_h_per_nm_of_width": 7.98, "per_area_of_the_cross_section_per_fOhm_m2": 0.913, "the_bulk's_per_fOhm_m2": 0.804, "over_the_bulk's": 1.14, "quanta_with_the_chemical_potential_shifted_by_eV": {"-0.2": 7.12, "-0.1": 9.05, "+0.1": 7.85, "+0.2": 8.16}, "conductivity_over_the_bulk's_if_all_states_had_one_lifetime": 0.956}, "[001]": {"in_quanta_of_2e2_over_h_per_nm_of_width": 6.32, "per_area_of_the_cross_section_per_fOhm_m2": 0.723, "the_bulk's_per_fOhm_m2": 0.804, "over_the_bulk's": 0.899, "quanta_with_the_chemical_potential_shifted_by_eV": {"-0.2": 6.31, "-0.1": 6.82, "+0.1": 7.23, "+0.2": 7.82}, "conductivity_over_the_bulk's_if_all_states_had_one_lifetime": 0.686}}, "density_of_states_at_the_chemical_potential_per_eV_and_atom_of_the_conductor": 0.879, "the_bulk's_density_of_states": 0.475, "work_function_eV": 4.44, "excess_energy_eV_per_atom": 0.594, "excess_energy_per_nominal_surface_J_m2": 2.16}, "PBEsol+SOC": {"lengths_scaled_by": 0.9942, "ballistic_conductance_along": {"[010]": {"in_quanta_of_2e2_over_h_per_nm_of_width": 8.17, "per_area_of_the_cross_section_per_fOhm_m2": 0.947, "the_bulk's_per_fOhm_m2": 0.805, "over_the_bulk's": 1.18, "quanta_with_the_chemical_potential_shifted_by_eV": {"-0.2": 6.25, "-0.1": 8.55, "+0.1": 7.86, "+0.2": 7.88}, "conductivity_over_the_bulk's_if_all_states_had_one_lifetime": 0.887}, "[001]": {"in_quanta_of_2e2_over_h_per_nm_of_width": 6.05, "per_area_of_the_cross_section_per_fOhm_m2": 0.701, "the_bulk's_per_fOhm_m2": 0.805, "over_the_bulk's": 0.871, "quanta_with_the_chemical_potential_shifted_by_eV": {"-0.2": 6.02, "-0.1": 6.24, "+0.1": 6.64, "+0.2": 7.19}, "conductivity_over_the_bulk's_if_all_states_had_one_lifetime": 0.583}}, "density_of_states_at_the_chemical_potential_per_eV_and_atom_of_the_conductor": 0.921, "the_bulk's_density_of_states": 0.446}}, "agreement_on_the_conductance_per_area": {"[010]": {"range_across_methods_as_percent_of_their_mean": 8, "it_is": "above the bulk's in every method"}, "[001]": {"range_across_methods_as_percent_of_their_mean": 7, "it_is": "below the bulk's in every method"}}, "inside_the_film": {"about": "In r²SCAN. The shares of the conductance along [010] weigh each state by its projections on the atoms' spheres, which favour d orbitals.", "layers": 5, "spacings_of_the_top_layers_in_the_bulk_and_here_A": [[1.222, 0.989], [1.222, 1.314], [1.222, 1.314]], "percent_of_the_conductance_by_layer_from_the_top": [["Mo2Si", 29.1], ["Mo", 11.3], ["Mo2Si", 19.1], ["Mo", 11.3], ["Mo2Si", 29.1]]}, "structure_in_r²SCAN": {"repeat_A": [[4.8891, 0.0, 0.0], [0.0, 4.8891, 0.0]], "currents'_directions": {"[010]": [1.0, 0.0, 0.0], "[001]": [0.0, 1.0, 0.0]}, "atoms_A": [["Mo", 6.129, 4.889, 7.687], ["Mo", 3.649, 4.889, 7.687], ["Si", 2.445, 2.445, 7.565], ["Mo", 4.889, 2.445, 8.636], ["Mo", 2.445, 3.653, 9.95], ["Mo", 2.445, 6.125, 9.95], ["Si", 4.889, 4.889, 9.95], ["Mo", 4.889, 2.445, 11.264], ["Mo", 6.129, 4.889, 12.213], ["Mo", 3.649, 4.889, 12.213], ["Si", 2.445, 2.445, 12.335]]}, "run_times": ["r²SCAN relaxation of a bulk crystal, in VASP, 4 runs (2 to 8 atoms): 14 to 105 s each on 16 vCPUs (AMD EPYC, Intel Xeon).", "r²SCAN bands of a bulk crystal, in VASP (8 atoms): 217 s on 32 vCPUs (Intel Xeon).", "PBEsol relaxation of a bulk crystal, in VASP, 4 runs (2 to 8 atoms): 5 to 57 s each on 16 vCPUs (AMD EPYC, Intel Xeon).", "PBEsol bands of a bulk crystal, in VASP (8 atoms): 180 s on 32 vCPUs (AMD EPYC).", "RPBE relaxation of a bulk crystal, in VASP, 4 runs (2 to 8 atoms): 10 to 67 s each on 16 vCPUs (AMD EPYC, Intel Xeon).", "RPBE bands of a bulk crystal, in VASP (8 atoms): 150 s on 32 vCPUs (AMD EPYC).", "PBEsol bands with spin–orbit coupling of a bulk crystal, in VASP (8 atoms): 660 s on 32 vCPUs (AMD EPYC).", "PBEsol relaxation of a film, in VASP, 2 runs (11 atoms): 404 to 549 s each on 16 vCPUs (AMD EPYC).", "r²SCAN relaxation of a film, in VASP (11 atoms): 646 s on 16 vCPUs (AMD EPYC).", "r²SCAN single point of a film, in VASP, 2 runs (11 atoms): 1,195 to 1,592 s each on 16 vCPUs (AMD EPYC, Intel Xeon).", "r²SCAN bands of a film, in VASP (11 atoms): 5,366 s on 16 vCPUs (AMD EPYC).", "r²SCAN single point of a bulk crystal, in VASP, 2 runs (2 to 8 atoms): 27 to 577 s each on 16 vCPUs (AMD EPYC).", "PBEsol bands of a film, in VASP (11 atoms): 3,372 s on 16 vCPUs (AMD EPYC).", "PBEsol single point of a bulk crystal, in VASP, 2 runs (2 to 8 atoms): 9 to 107 s each on 16 vCPUs (AMD EPYC, Intel Xeon).", "RPBE bands of a film, in VASP (11 atoms): 3,409 s on 16 vCPUs (AMD EPYC).", "RPBE single point of a bulk crystal, in VASP, 2 runs (2 to 8 atoms): 9 to 82 s each on 16 vCPUs (AMD EPYC, Intel Xeon).", "PBEsol bands with spin–orbit coupling of a film, in VASP (11 atoms): 15,414 s on 16 vCPUs (Intel Xeon)."]}